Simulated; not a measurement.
{"formula": "BaZn2As2", "space_group": "Pnma", "property": "Seebeck coefficient against doping and temperature", "of": {"carriers": "electrons"}, "method": {"name": "Boltzmann equation at a constant relaxation time, on r²SCAN's bands with spin–orbit coupling", "program": "The DFT code and BoltzTraP2 26.3.1", "known_error": "In our tests on 18 doped crystals with gaps under 1 eV in r²SCAN, it missed 76 measured coefficients by 24 μV/K in the median, and nine in ten by under 100. Our checks add no k-points between the lines that a note describes, so a value can occasionally be off by several times what they show, above all where many bands cross near an edge, as in a supercell."}, "notes": ["The undoped values hang on the gap, and the coefficient above all on the assumption that electrons and holes have the same relaxation time. At 300 K they hold only for a perfect crystal, since a real one's defects can outnumber so few carriers.", "Each mass is that of one parabolic band with as many electrons and the same conductivity or Seebeck coefficient. Those are of the electrons alone, and count the undoped crystal's own among them.", "The values without an axis are for grains of all orientations side by side.", "While one sign of carrier conducts, the coefficient depends on how the relaxation time changes with energy, and not on its length. The second set of values has scattering in proportion to the density of states, which in doped crystals missed measurements by more, nearly always falling short, and sometimes had the wrong sign.", "Doping only moves the Fermi level in the static crystal's bands, which is crude at 10²¹ per cm³. Phonon drag and polarons are left out, and whether the crystal can be so doped or so heated isn't calculated."], "caution": "Some of these results are doubtful; see the notes after them.", "values": {"net_doping_per_cm3": [1e+18, 1e+19, 1e+20, 1e+21], "seebeck_coefficient_microvolt_per_K": {"300 K": [-398, -208, -67, null], "600 K": [-448, -297, -129, null], "900 K": [-189, -326, -180, -66]}, "seebeck_coefficient_with_scattering_by_density_of_states_microvolt_per_K": {"300 K": [-352, -166, -37, null], "600 K": [-398, -242, -74, null], "900 K": [-204, -267, -109, -11]}, "seebeck_coefficient_by_axis_microvolt_per_K": {"a": {"300 K": [-400, -209, -62, null], "600 K": [-353, -290, -118, null], "900 K": [81, -259, -169, -61]}, "b": {"300 K": [-398, -208, -68, null], "600 K": [-475, -298, -130, null], "900 K": [-338, -345, -182, -69]}, "c": {"300 K": [-396, -206, null, null], "600 K": [-414, null, null, null], "900 K": [null, null, null, null]}}, "conductivity_over_relaxation_time_1e18_per_ohm_m_s": {"300 K": [0.082, 0.81, 7.6, null], "600 K": [0.085, 0.78, 7.3, null], "900 K": [0.3, 0.79, 7.0, 50]}, "conductivity_over_relaxation_time_by_axis_1e18_per_ohm_m_s": {"a": {"300 K": [0.037, 0.37, 3.5, null], "600 K": [0.042, 0.35, 3.2, null], "900 K": [0.21, 0.37, 2.9, 19]}, "b": {"300 K": [0.18, 1.8, 17, null], "600 K": [0.18, 1.7, 16, null], "900 K": [0.55, 1.7, 15, 120]}, "c": {"300 K": [0.029, 0.28, null, null], "600 K": [0.03, null, null, null], "900 K": [null, null, null, null]}}, "undoped_seebeck_coefficient_microvolt_per_K": {"300 K": null, "600 K": null, "900 K": null}, "undoped_seebeck_coefficient_with_scattering_by_density_of_states_microvolt_per_K": {"300 K": null, "600 K": -142, "900 K": -157}, "undoped_seebeck_coefficient_by_axis_microvolt_per_K": {"a": {"300 K": 546, "600 K": 234, "900 K": 157}, "b": {"300 K": null, "600 K": -401, "900 K": -303}, "c": {"300 K": null, "600 K": null, "900 K": null}}, "undoped_conductivity_over_relaxation_time_1e18_per_ohm_m_s": {"300 K": 0.0001, "600 K": 0.031, "900 K": 0.28}, "undoped_conductivity_over_relaxation_time_by_axis_1e18_per_ohm_m_s": {"a": {"300 K": 0.00012, "600 K": 0.028, "900 K": 0.22}, "b": {"300 K": 0.00015, "600 K": 0.05, "900 K": 0.48}, "c": {"300 K": null, "600 K": null, "900 K": null}}, "undoped_carriers_of_each_sign_per_cm3": {"300 K": 680000000000000.0, "600 K": 2.4e+17, "900 K": 2.4e+18}, "fermi_level_above_the_conduction_band_bottom_eV": {"300 K": [-0.05, 0.02, 0.15, null], "600 K": [-0.16, -0.04, 0.14, null], "900 K": [-0.21, -0.11, 0.1, 0.49]}, "conductivity_mass_in_electron_masses": {"300 K": [0.34, 0.35, 0.37, null], "600 K": [0.36, 0.36, 0.38, null], "900 K": [0.38, 0.39, 0.41, 0.56]}, "seebeck_mass_in_electron_masses": {"300 K": [0.48, 0.48, 0.49, null], "600 K": [0.5, 0.5, 0.53, null], "900 K": [0.54, 0.54, 0.58, 0.76]}, "highest_power_factor_over_relaxation_time_1e10_W_per_m_K2_s": {"300 K": null, "600 K": 14, "900 K": 27}, "doping_at_that_power_factor_per_cm3": {"300 K": null, "600 K": 4e+20, "900 K": 4e+20}, "seebeck_coefficient_at_that_power_factor_microvolt_per_K": {"300 K": null, "600 K": -73, "900 K": -105}, "with_a_coefficient_of_at_least_100_microvolt_per_K": {"highest_power_factor_over_relaxation_time_1e10_W_per_m_K2_s": {"600 K": 13}, "doping_at_that_power_factor_per_cm3": {"600 K": 2e+20}, "seebeck_coefficient_at_that_power_factor_microvolt_per_K": {"600 K": -101}}, "gap_of_these_bands_eV": 0.48}, "structure": {"cell": {"a": 10.032, "b": 4.246, "c": 10.874}, "sites": [["Ba", "4c", 0.247, 0.25, 0.3262], ["Zn", "4c", 0.048, 0.25, 0.6172], ["Zn", "4c", 0.099, 0.25, 0.0505], ["As", "4c", 0.3504, 0.25, 0.0399], ["As", "4c", 0.4788, 0.25, 0.6595]], "relaxed_in": "r²SCAN", "starting_structure": "a measured one from the Crystallography Open Database"}, "ground_state": {"method": "r²SCAN", "program": "dft", "energy_above_hull_meV_per_atom": 0, "magnetic_order": "none"}, "notes_on_the_results": {"notes": ["The undoped crystal's own electrons and holes change the coefficient by 10 μV/K or more up to 10¹⁸ per cm³ at 600 K and up to 10¹⁹ at 900 K, and the second set's often at heavier doping and lower temperature too. Those values hang on the gap, and on giving electrons and holes the same relaxation time. r²SCAN usually makes a gap too narrow. HSE06 gives these bands a gap of 0.72 eV.", "The bands have a gap of 0.48 eV, against a gap of 0.54 eV without spin–orbit coupling.", "Within 0.3 eV of their bottom, the conduction bands have minima at Γ (one valley) and at a point near k = (0.36, 0, 0) (2 valleys, 0.29 eV higher). Here k is in the reciprocal axes of the conventional cell. Valleys with a barrier of under 15 meV between them count as one. Where two bands cross, the interpolation can make the crossing look like a valley.", "The sums count the calculated bands' states within 1.2 eV of the band edges, with BoltzTraP2's limit on the Fermi function's argument (fd._FD_XMAX) set to 60. For the second set, our script finds the mean squared velocity at each energy in bins of 0.005 meV, on up to eight randomly shifted k-meshes.", "BoltzTraP2 interpolated the bands from 548 k-points that symmetry leaves distinct, and misses further points near the edges by about 1 meV. The crystal's lattice planes lie up to 10.9 Å apart, so each k-point near a band edge was put on a line of 16 across the zone, at right angles to those planes. As a check, the sums were repeated with lines of half as many, and with a Fourier series that is smoother from one line to the next, each time with other random shifts. That changes the given tables of Seebeck coefficients and conductivities by 5% or less, with a coefficient's size taken as at least 86 μV/K and at most 500. Any that it changes by over 5%, or doesn't give, is null, as is an axis's coefficient wherever its conductivity is. So is any mass or power factor that rests on one, or itself changes by over 10%, or whose best doping isn't settled.", "A Seebeck coefficient is also null where the Fermi level would lie over 0.5 eV beyond the gap, which wasn't calculated.", "The highest power factor is sought among the dopings of 10¹⁷ to 10²¹ per cm³ that give the coefficient the carriers' own sign, and leave the Fermi level within 0.5 eV of the gap. At 600 K its coefficient is under 100 μV/K in size, so the carriers' own conduction of heat would leave a poor thermoelectric.", "The remaining notes are on the crystal's structure and ground state.", "Learned potentials relaxed some other structures of this formula and put them higher, and DFT didn't calculate them, so one may still be lower.", "At its size, the gap in r²SCAN is typically 20 to 40% too narrow, by our tests, and can be under half the real one."]}, "run_times": {"this_property": ["r²SCAN+SOC single point with band energies, 4 runs (20 atoms, 40 k-points): from 40 s (bands at 24 k-points) to 86 s (bands at 71 k-points) on 16 vCPUs (AMD EPYC), summing to 4.4 min.", "r²SCAN+SOC single point with band energies, 3 runs (20 atoms, 40 k-points, bands at 118 k-points): 2.6 to 5.3 min each on 16 vCPUs (Intel Xeon), summing to 12 min.", "BoltzTraP2, band interpolation and Boltzmann transport, 3 runs (20 atoms, 15 bands): from 13 s to 16 s (both of those: 548 irreducible k-points) on 4 vCPUs (AMD EPYC), summing to 43 s.", "BoltzTraP2, band interpolation and search for valleys (20 atoms, 15 bands, 200 irreducible k-points): 5 s on 4 vCPUs (AMD EPYC).", "Together these used 4.5 vCPU-hours."]}}